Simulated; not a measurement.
{"formula": "CdTe", "space_group": "F-43m", "property": "the band gap in LAK, TASK, mTASK or HLE17, semilocal stand-ins for a hybrid", "method": {"name": "a meta-GGA made for gaps, starting from the crystal as relaxed in r²SCAN+rVV10", "program": "VASP 6.6.1", "settings": {"functional": "LAK"}, "run_in": "LAK", "in_general": "Each meta-GGA is self-consistent on the ground state's structure and magnetic order, without spin–orbit coupling. In our tests against measured gaps, mean errors for s–p semiconductors and wide-gap insulators were: TASK +0.1 and −0.5 eV, mTASK +0.4 and +0.5, LAK −0.2 and −2.4, HLE17 −0.3 and −1.7, and r²SCAN −0.6 and −2.5. All were low for oxides with empty d shells, and TASK averaged −0.7 in oxides and fluorides. VASP gives the levels, and our own scripts find the band edges. Any check in GPAW calls Libxc through a wrapper of our own for LAK and HLE17, and makes some of its PAW files afresh."}, "values": {"band_gap_in_LAK_in_eV": 1.4, "excess_of_the_least_direct_gap_over_the_band_gap_in_LAK_in_eV": 0}, "structure": {"cell": {"a": 6.52}, "sites": [["Cd", "4a", 0, 0, 0], ["Te", "4c", 0.25, 0.25, 0.25]], "relaxed_in": "r²SCAN+rVV10", "starting_structure": "a measured one from the Crystallography Open Database"}, "notes_on_the_results": {"notes": ["Band gap in LAK, by VASP, on the structure that r²SCAN+rVV10 gave: 1.40 eV, direct, at Γ.", "Band gap in r²SCAN+rVV10 itself, by our DFT code in the ground state: 1.17 eV, direct, at Γ."]}, "run_times": {"this_calculation": ["VASP, LAK ground state and band-edge search (2 atoms, 5×5×5 k-mesh): 38 s on 16 vCPUs (AMD EPYC)."]}}